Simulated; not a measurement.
{"title": "Na dissolved in ZrC", "series": ["Guests in ZrC, between the sites", "Guests in ZrC, on the Zr site", "Na in conducting carbides, between the sites", "Na in conducting carbides, on a metal's site"], "method": "Plane-wave PAW DFT in our DFT code, in a neutral periodic cell of the ideal crystal, of fixed size, at 0 K, with no zero-point energy or spin–orbit coupling. The learned potential PET-OMat-S 1.0 proposed starting structures, and gives none of the values. r²SCAN relaxed them with quicker settings: a 2×2×2 k-mesh, a smearing of 0.2 eV, coarser grids, larger cores for a host's late metals, and plane waves that fade out around 390 eV. r²SCAN's energies are single points at those structures, on a 5×5×5 mesh (interpolated from a coarser one) with that cutoff at 390 eV and a search for lower electronic and magnetic states, and are extrapolated from a smearing of 0.1 eV to none. PBEsol, RPBE and optB86b-vdW gave single points on the coarse mesh, with spin only where r²SCAN has moments and with those structures stretched to each one's own lattice, and take r²SCAN's correction for the mesh.", "definitions": "A solution energy is that of putting one guest atom in the crystal, and is positive where that costs energy. The guest comes from body-centred cubic Na. A removed host atom goes to a reservoir at either of two limits. Each is where the host meets that pure element (hexagonal close-packed Zr; diamond) or, if that comes first, where the other element's vacancies cost nothing. Each method has its own limits, which are named as in r²SCAN. These are outer bounds, which ignore antisites, the host's other compounds and any that the guest would form. A relaxation volume is by how much the defect would swell a free crystal, from the cell's pressure. The strain energy is roughly what that swelling would take off the solution energy, and hasn't been taken off. A route's highest saddle includes the making of any vacancy, and so is its activation energy in equilibrium, along its easiest direction. Routes and sites that aren't listed aren't compared, and may be lower.", "known_errors": "These solution energies haven't been checked against measurements. Interstitials' barriers in compounds haven't been checked against measurements. In compounds, activation energies were on average 51% off the measured ones, and 9 of 10 were too high. That misses our mark for the values. In tests, a final mesh 1.6 times as dense moved 9 solution energies by 0.03 eV on average (0.9% of their size, and 0.06 eV at most). Cells of twice the size moved 15 solution energies by 0.05 eV on average (1.4% of their size, and 0.19 eV at most). VASP in our DFT code's place moved 9 solution energies by 0.01 eV on average (0.3% of their size, and 0.03 eV at most).", "doubts": ["Some of these results are doubtful; see the notes after them."], "host": {"name": "ZrC", "structure": "rock salt", "space_group": "Fm-3m (225)", "r²SCAN lattice constants, Å": [4.712, 4.712, 4.712], "r²SCAN bulk modulus, GPa": 230, "supercell": "128 sites, at least 13.33 Å from their images", "formation energy, eV per atom": {"r²SCAN": -1.06, "PBEsol": -0.93, "RPBE": -0.92, "optB86b-vdW": -0.99}, "r²SCAN mean Bader charges, e": {"Zr": 2.0, "C": -2.0}, "r²SCAN chemical potentials, in eV from the pure elements'": {"Zr-rich (where C vacancies cost nothing)": {"Zr": -0.98, "C": -1.14}, "C-rich": {"Zr": -2.13, "C": 0.0}}}, "sites": {"on the Zr site": {"solution energy, eV": {"against pure Zr": {"r²SCAN": 7.18, "PBEsol": 7.34, "RPBE": 6.94, "optB86b-vdW": 7.07}, "Zr-rich (where C vacancies cost nothing)": {"r²SCAN": 6.2, "PBEsol": 6.44, "RPBE": 5.97, "optB86b-vdW": 6.28}, "C-rich": {"r²SCAN": 5.06, "PBEsol": 5.47, "RPBE": 5.1, "optB86b-vdW": 5.1}}, "agreement": "r²SCAN, PBEsol, RPBE and optB86b-vdW put its value against pure Zr from 6.94 to 7.34 eV, a spread of 6% of r²SCAN's value.", "in r²SCAN": {"guest's nearest atoms' distances, Å": {"C": [2.48, 2.48, 2.48, 2.48, 2.48, 2.48]}, "guest's Bader charge, e": 0.8, "guest's Bader volume, Å³": 6.9, "guest's moment, μB": 0.0, "relaxation volume, Å³": 2.5, "those distances in the perfect crystal, Å": {"C": [2.36, 2.36, 2.36, 2.36, 2.36, 2.36]}, "guest's distance from the site, Å": 0.0, "largest move of a host atom, Å": 0.12, "strain energy of the fixed cell, eV": 0.0, "atoms around the guest (x y z from it, Å)": "C 0.00 0.00 -2.48; C 2.48 0.00 0.00; C 0.00 -2.48 0.00; C 0.00 2.48 0.00; C 0.00 0.00 2.48; C -2.48 0.00 0.00; Zr 2.34 0.00 -2.34; Zr 2.34 -2.34 0.00; Zr -2.34 0.00 2.34; Zr -2.34 2.34 0.00; Zr 0.00 2.34 -2.34; Zr 0.00 -2.34 2.34; Zr 0.00 -2.34 -2.34; Zr -2.34 0.00 -2.34; Zr -2.34 -2.34 0.00; Zr 0.00 2.34 2.34; Zr 2.34 2.34 0.00; Zr 2.34 0.00 2.34"}}, "added, as an interstitial": {"solution energy, eV": {"r²SCAN": 7.63, "PBEsol": 7.44, "RPBE": 7.52, "optB86b-vdW": 7.69}, "agreement": "r²SCAN, PBEsol, RPBE and optB86b-vdW put it from 7.44 to 7.69 eV, a spread of 3% of r²SCAN's value.", "in r²SCAN": {"form": "The guest lies off the sites, 2.04 Å from the nearest.", "guest's nearest atoms' distances, Å": {"C": [2.16, 2.16, 2.16, 2.16], "Zr": [2.31, 2.31, 2.31, 2.31]}, "guest's Bader charge, e": 0.7, "guest's Bader volume, Å³": 5.1, "guest's moment, μB": 0.0, "relaxation volume, Å³": 16.3, "atoms around the guest (x y z from it, Å)": "C 1.25 1.25 -1.25; C -1.25 1.25 1.25; C 1.25 -1.25 1.25; C -1.25 -1.25 -1.25; Zr -1.33 1.33 -1.33; Zr 1.33 1.33 1.33; Zr 1.33 -1.33 -1.33; Zr -1.33 -1.33 1.33", "strain energy of the fixed cell, eV": 0.11}}}, "compared": {"Zr-rich (where C vacancies cost nothing)": {"lowest of these sites": {"r²SCAN": "Zr site", "PBEsol": "Zr site", "RPBE": "Zr site", "optB86b-vdW": "Zr site"}, "each route's highest saddle over the guest on its lowest site, eV": {"as an interstitial": {"r²SCAN": 2.62, "PBEsol": 2.74, "RPBE": 3.11, "optB86b-vdW": 2.72}, "by Zr vacancies": {"r²SCAN": 9.77, "PBEsol": 9.88, "RPBE": 8.88, "optB86b-vdW": 10.05}}, "lowest of these routes": {"r²SCAN": "as an interstitial", "PBEsol": "as an interstitial", "RPBE": "as an interstitial", "optB86b-vdW": "as an interstitial"}}, "C-rich": {"lowest of these sites": {"r²SCAN": "Zr site", "PBEsol": "Zr site", "RPBE": "Zr site", "optB86b-vdW": "Zr site"}, "each route's highest saddle over the guest on its lowest site, eV": {"as an interstitial": {"r²SCAN": 3.76, "PBEsol": 3.71, "RPBE": 3.99, "optB86b-vdW": 3.91}, "by Zr vacancies": {"r²SCAN": 8.63, "PBEsol": 8.91, "RPBE": 8.0, "optB86b-vdW": 8.87}}, "lowest of these routes": {"r²SCAN": "as an interstitial", "PBEsol": "as an interstitial", "RPBE": "as an interstitial", "optB86b-vdW": "as an interstitial"}}}, "notes_on_the_results": {"doubts": ["The route by Zr vacancies has doubts, which its own record lists."]}, "run_times": ["r²SCAN relaxation of the perfect supercell, in our DFT code (128 atoms): 56 s on 16 vCPUs (AMD EPYC).", "r²SCAN single points at the full cutoff, on the fine mesh with a search for lower electronic states, and on the coarse mesh, in our DFT code (128 atoms): 667 s on 16 vCPUs (AMD EPYC).", "single points in PBEsol, RPBE, optB86b-vdW, in our DFT code (128 atoms): 83 s on 8 vCPUs (AMD EPYC).", "relaxations of a reference crystal or molecule in each functional, in our DFT code, 8 runs (2 to 8 atoms): 4 to 18 s each on 8 vCPUs (AMD EPYC).", "a search for single sites' forms with the learned potential PET-OMat-S 1.0, which only proposes structures (128 atoms): 80 s on 4 vCPUs (AMD EPYC).", "r²SCAN relaxations of one site, in our DFT code (128 atoms): 95 s on 8 vCPUs (Intel Xeon 6975P-C).", "r²SCAN single points at the full cutoff, on the fine mesh with a search for lower electronic states, and on the coarse mesh, in our DFT code, 4 runs (128 to 129 atoms): 26 to 58 s each on one H100.", "single points in PBEsol, RPBE, optB86b-vdW, in our DFT code, 2 runs (128 to 129 atoms): 11 to 28 s each on one H100.", "a search for forms and paths with the learned potential PET-OMat-S 1.0, which only proposes structures (129 atoms): 930 s on 8 vCPUs (AMD EPYC).", "a stretch of the search for the lowest path, which is many r²SCAN relaxations and elastic bands, in our DFT code (129 atoms): 100 s on one H100."]}